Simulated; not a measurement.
{"formula": "AgAsSe2", "space_group": "R-3m", "property": "Seebeck coefficient against doping and temperature", "of": {"carriers": "electrons"}, "method": {"name": "Boltzmann equation at a constant relaxation time, on r²SCAN's bands with spin–orbit coupling", "program": "The DFT code and BoltzTraP2 26.3.1", "known_error": "In our tests on six undoped semimetals at 300 K, it had the wrong sign in four, and missed the measured coefficients by 9 to 177 μV/K. In later tests with the DFT code on ScAs and WSi₂, whose bands overlap by over 1 eV, it had the right signs, and missed their small coefficients by up to 7 μV/K. In our tests on 18 doped crystals with gaps under 1 eV in r²SCAN, it missed 76 measured coefficients by 24 μV/K in the median, and nine in ten by under 100."}, "notes": ["BoltzTraP2 interpolated the bands from 827 k-points that symmetry leaves distinct, and misses further points near the edges by about 1 meV.", "The undoped values hang on the gap, and the coefficient above all on the assumption that electrons and holes have the same relaxation time.", "Each mass is that of one parabolic band with as many electrons and the same conductivity or Seebeck coefficient. Those are of the electrons alone, and count the undoped crystal's own among them.", "The values without an axis are for grains of all orientations side by side.", "While one sign of carrier conducts, the coefficient depends on how the relaxation time changes with energy, and not on its length. The second set of values has scattering in proportion to the density of states, which in doped crystals missed measurements by more, nearly always falling short, and sometimes had the wrong sign.", "The highest power factor is sought among the dopings of 10¹⁷ to 10²¹ per cm³ that give the coefficient the carriers' own sign, and leave the Fermi level within 0.5 eV of the gap.", "Doping only moves the Fermi level in the static crystal's bands, which is crude at 10²¹ per cm³. Phonon drag and polarons are left out, and whether the crystal can be so doped or so heated isn't calculated.", "The remaining notes are on the crystal's structure and ground state.", "A real form can lie above another if it is made at high pressure or temperature. DFT can also misrank two forms, as r²SCAN puts rutile above anatase, and hcp Co above bcc.", "r²SCAN puts Cu's and Ag's filled d levels too high, so such a compound's gap is typically 0.6 to 1.1 eV too narrow, and can close."], "caution": "Some of these results are doubtful; see the notes after them.", "values": {"net_doping_per_cm3": [1e+18, 1e+19, 1e+20, 1e+21], "seebeck_coefficient_microvolt_per_K": {"300 K": [-82, -236, -131, -39], "600 K": [-23, -53, -170, -76], "900 K": [-22, -31, -104, -107]}, "seebeck_coefficient_with_scattering_by_density_of_states_microvolt_per_K": {"300 K": [-150, -188, -79, -20], "600 K": [-110, -120, -129, -41], "900 K": [-92, -96, -115, -61]}, "seebeck_coefficient_by_axis_microvolt_per_K": {"a": {"300 K": [-87, -235, -130, -39], "600 K": [-26, -55, -169, -76], "900 K": [-22, -31, -104, -105]}, "c": {"300 K": [-64, -238, -136, -40], "600 K": [-17, -48, -172, -79], "900 K": [-21, -30, -106, -110]}}, "conductivity_over_relaxation_time_1e18_per_ohm_m_s": {"300 K": [1.1, 2.0, 16, 140], "600 K": [9.2, 9.5, 18, 130], "900 K": [25, 25, 29, 130]}, "conductivity_over_relaxation_time_by_axis_1e18_per_ohm_m_s": {"a": {"300 K": [1.2, 2.3, 18, 150], "600 K": [10, 11, 20, 150], "900 K": [28, 28, 32, 150]}, "c": {"300 K": [0.75, 1.4, 12, 100], "600 K": [6.9, 7.1, 13, 100], "900 K": [19, 19, 22, 100]}}, "undoped_seebeck_coefficient_microvolt_per_K": {"300 K": -39, "600 K": -20, "900 K": -21}, "undoped_seebeck_coefficient_with_scattering_by_density_of_states_microvolt_per_K": {"300 K": -131, "600 K": -108, "900 K": -92}, "undoped_seebeck_coefficient_by_axis_microvolt_per_K": {"a": {"300 K": -45, "600 K": -22, "900 K": -21}, "c": {"300 K": -19, "600 K": -13, "900 K": -20}}, "undoped_conductivity_over_relaxation_time_1e18_per_ohm_m_s": {"300 K": 1.0, "600 K": 9.2, "900 K": 25}, "undoped_conductivity_over_relaxation_time_by_axis_1e18_per_ohm_m_s": {"a": {"300 K": 1.2, "600 K": 10, "900 K": 28}, "c": {"300 K": 0.73, "600 K": 6.9, "900 K": 19}}, "undoped_carriers_of_each_sign_per_cm3": {"300 K": 3.4e+18, "600 K": 3.5e+19, "900 K": 1e+20}, "fermi_level_above_the_conduction_band_bottom_eV": {"300 K": [-0.04, -0.01, 0.08, 0.3], "600 K": [-0.03, -0.02, 0.05, 0.29], "900 K": [-0.01, -0.01, 0.03, 0.27]}, "conductivity_mass_in_electron_masses": {"300 K": [0.16, 0.16, 0.17, 0.21], "600 K": [0.18, 0.18, 0.18, 0.21], "900 K": [0.19, 0.19, 0.2, 0.22]}, "seebeck_mass_in_electron_masses": {"300 K": [0.97, 0.99, 1.1, 1.3], "600 K": [1.1, 1.1, 1.2, 1.3], "900 K": [1.2, 1.2, 1.2, 1.3]}, "highest_power_factor_over_relaxation_time_1e10_W_per_m_K2_s": {"300 K": 28, "600 K": 83, "900 K": 150}, "doping_at_that_power_factor_per_cm3": {"300 K": 2e+20, "600 K": 5e+20, "900 K": 9e+20}, "seebeck_coefficient_at_that_power_factor_microvolt_per_K": {"300 K": -108, "600 K": -112, "900 K": -110}, "gap_of_these_bands_eV": 0.1}, "structure": {"cell": {"a": 3.893, "c": 19.609}, "sites": [["Ag", "3a", 0, 0, 0], ["As", "3b", 0, 0, 0.5], ["Se", "6c", 0, 0, 0.2455]], "relaxed_in": "r²SCAN", "starting_structure": "a measured one from the Crystallography Open Database"}, "ground_state": {"method": "r²SCAN", "program": "dft", "energy_above_hull_meV_per_atom": 69, "magnetic_order": "none"}, "notes_on_the_results": {"notes": ["The undoped crystal's own electrons and holes change the coefficient by 10 μV/K or more up to 10¹⁹ per cm³ at 300 K, up to 10²⁰ at 600 K and up to 10²⁰ at 900 K, and the second set's often at heavier doping and lower temperature too. Those values hang on the gap, and on giving electrons and holes the same relaxation time. r²SCAN usually makes a gap too narrow. HSE06 gives these bands a gap of 0.36 eV.", "The bands have a gap of 0.10 eV, against a gap of 0.11 eV without spin–orbit coupling. A narrow gap or an overlap can change much with the method, and these results with it.", "Within 0.3 eV of their bottom, the conduction bands have minima at a point near k = (0, 0.18, 0.38) (6 valleys), at the zone-boundary point k = (0, 0, 1.5) (one valley, 0.01 eV higher), at a point near k = (0.24, 0.24, 1.5) (6 valleys, 0.02 eV higher) and at the zone-boundary point k = (0.5, 0, 0.5) (3 valleys, 0.08 eV higher). Here k is in the reciprocal axes of the conventional cell. Valleys with a barrier of under 15 meV between them count as one.", "The remaining notes are on the crystal's structure and ground state.", "The crystal lies 69 meV per atom above another structure of this formula, one built by analogy with a form of AgAsS₂, in space group R-3."]}, "run_times": {"this_property": ["r²SCAN+SOC single point with band energies (4 atoms, 256 k-points, bands at 58 k-points): 17 s on 4 vCPUs (AMD EPYC).", "r²SCAN+SOC single point with band energies, 3 runs (4 atoms, 256 k-points): from 13 s (bands at 264 k-points) to 20 s (bands at 263 k-points) on 16 vCPUs (AMD EPYC), summing to 48 s.", "BoltzTraP2, band interpolation and Boltzmann transport (4 atoms, 4 bands, 827 irreducible k-points): 48 s on 4 vCPUs (AMD EPYC).", "BoltzTraP2, band interpolation and search for valleys (4 atoms, 4 bands, 827 irreducible k-points): 43 s on 4 vCPUs (AMD EPYC).", "Together these used 20 vCPU-minutes."]}}